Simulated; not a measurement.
{"material": "amorphous Pr₀.₆Sc₀.₄O₁.₅ on 4H-SiC", "family": "amorphous insulators on GaN and silicon carbide", "design": {"channel": "4H-SiC", "host": "Pr", "guest": "Sc", "share": 0.4, "nitrogen": 0}, "what": "one periodic stack of amorphous Pr₀.₆Sc₀.₄O₁.₅ and 4H-SiC(0001), with two interfaces", "formula": "Pr23Sc15C120H24O69Si120", "method": "Quenched from the melt with the learned potential PET-MAD, and partly relaxed in r²SCAN (our DFT code) with the channel's inner planes held. The barriers use this stack's line-up, HSE06 edges for the channel, and dielectric-dependent PBE0 edges for the vibrating glass. The channel is two mirrored halves, whose backs are capped with hydrogen and face each other across a gap.", "check_against_measurements": {"summary": "Barriers for holes were compared with 18 photoemission values from three groups, mostly of simple oxides on GaN. A change of insulator within one group's values was 0.63 eV off, against 1.03 eV for predicting no change, but among the metal oxides alone it was hardly better than predicting no change. Barriers for electrons failed the same check (1.6 eV off, no better than no change), and oxynitrides, the interface's own dipole and the other properties are unchecked.", "properties": {"barrier for holes": {"bar": "missed, with an error in a change of 0.63 eV, where 0.5 was allowed and predicting no change gives 1.03", "least_change_taken_as_resolved": "0.65 eV"}}, "failed": {"barrier for electrons": "an error in a change of 1.63 eV, against a bar of 0.50 and 1.60 for predicting no change"}}, "known_limit": "Against 12 measured cases on GaN and SiC, ten of this method's conduction edges were within about 0.8 eV, as often high as low. MgO's was about 3 eV too low, and that of an oxide of Al and Ti 1.5 eV too high. So a change in the barrier for electrons between insulators was no better than predicting none. Where our DFT code holds a lanthanide's 4f shell in the core, it uses pslibrary's PAW files with an added f projector. That projector was set by agreement with VASP, so a repeat in VASP isn't wholly independent.", "caveats": ["The learned potential treated Pr as La. DFT has Pr with its 4f shell in the core, so the edges leave out any 4f levels.", "By our own rule, a cell is partly crystallised if its cations' strongest Bragg peak is over half a perfect crystal's. Glassy ones have 0.15 to 0.4 of it, and some lie between.", "The hybrid's gaps of these glasses can miss those of real films by about 2 eV either way. Silica's is 9.9 eV against a measured 8.9 (Afanas'ev and Stesmans, 2000), and MgO's barriers on GaN are 2.3 eV for holes and 0.1 for electrons, against a measured 1.2 and 2.8 (Supardan and colleagues, 2019)."], "quench_ps": 13.8, "partly_crystallised": false, "strongest_bragg_peak_of_the_cations": 0.271, "barriers_ev": {"electrons": 0.363, "holes": 1.887}, "r2scan_gap_at_one_k_point_ev": 1.115, "largest_force_left_ev_angstrom": 0.151, "structure_from_learned_potential": {"lattice_angstrom": [[9.228, 5.328, 0.0], [-9.228, 5.328, 0.0], [0.0, 0.0, 46.866]], "sites_fractional": [["Si", 0.0024, 0.4969, 0.5843], ["Si", 0.1623, 0.8296, 0.5861], ["Si", 0.0019, 0.0014, 0.5844], ["Si", 0.1686, 0.3357, 0.5853], ["Si", 0.3332, 0.6752, 0.5844], ["Si", 0.3369, 0.1652, 0.5849], ["Si", 0.4988, 0.5025, 0.5851], ["Si", 0.6664, 0.8351, 0.5856], ["Si", 0.502, 0.0015, 0.5855], ["Si", 0.6682, 0.3358, 0.5847], ["Si", 0.8316, 0.6661, 0.586], ["Si", 0.8407, 0.1667, 0.5843], ["C", 0.1646, 0.6672, 0.571], ["C", 0.3325, 0.997, 0.5722], ["C", 0.1697, 0.1681, 0.5721], ["C", 0.3331, 0.5042, 0.572], ["C", 0.5029, 0.837, 0.5714], ["C", 0.5003, 0.3345, 0.5717], ["C", 0.667, 0.6676, 0.572], ["C", 0.8346, 0.9983, 0.5711], ["C", 0.67, 0.1683, 0.5722], ["C", 0.8352, 0.502, 0.5721], ["C", 0.9982, 0.8325, 0.5722], ["C", 0.0033, 0.3328, 0.5706], ["Si", 0.1662, 0.6669, 0.531], ["Si", 0.333, 0.9991, 0.5314], ["Si", 0.1672, 0.167, 0.5313], ["Si", 0.333, 0.5008, 0.5314], ["Si", 0.5007, 0.8342, 0.5311], ["Si", 0.4999, 0.3335, 0.5312], ["Si", 0.6669, 0.667, 0.5314], ["Si", 0.8333, 0.9994, 0.531], ["Si", 0.6671, 0.1668, 0.5314], ["Si", 0.8337, 0.5007, 0.5313], ["Si", 0.9994, 0.8328, 0.5314], ["Si", 0.0008, 0.3333, 0.5308], ["C", 0.1667, 0.5, 0.5177], ["C", 0.3333, 0.8333, 0.5177], ["C", 0.1667, 1.0, 0.5177], ["C", 0.3333, 0.3333, 0.5177], ["C", 0.5, 0.6667, 0.5177], ["C", 0.5, 0.1667, 0.5177], ["C", 0.6667, 0.5, 0.5177], ["C", 0.8333, 0.8333, 0.5177], ["C", 0.6667, 1.0, 0.5177], ["C", 0.8333, 0.3333, 0.5177], ["C", 0.0, 0.6667, 0.5177], ["C", 0.0, 0.1667, 0.5177], ["Si", 0.1667, 0.5, 0.4773], ["Si", 0.3333, 0.8333, 0.4773], ["Si", 0.1667, 1.0, 0.4773], ["Si", 0.3333, 0.3333, 0.4773], ["Si", 0.5, 0.6667, 0.4773], ["Si", 0.5, 0.1667, 0.4773], ["Si", 0.6667, 0.5, 0.4773], ["Si", 0.8333, 0.8333, 0.4773], ["Si", 0.6667, 1.0, 0.4773], ["Si", 0.8333, 0.3333, 0.4773], ["Si", 0.0, 0.6667, 0.4773], ["Si", 0.0, 0.1667, 0.4773], ["C", 0.1667, 0.6667, 0.4638], ["C", 0.3333, 0.0, 0.4638], ["C", 0.1667, 0.1667, 0.4638], ["C", 0.3333, 0.5, 0.4638], ["C", 0.5, 0.8333, 0.4638], ["C", 0.5, 0.3333, 0.4638], ["C", 0.6667, 0.6667, 0.4638], ["C", 0.8333, 0.0, 0.4638], ["C", 0.6667, 0.1667, 0.4638], ["C", 0.8333, 0.5, 0.4638], ["C", 0.0, 0.8333, 0.4638], ["C", 0.0, 0.3333, 0.4638], ["Si", 0.1667, 0.6667, 0.4235], ["Si", 0.3333, 0.0, 0.4235], ["Si", 0.1667, 0.1667, 0.4235], ["Si", 0.3333, 0.5, 0.4235], ["Si", 0.5, 0.8333, 0.4235], ["Si", 0.5, 0.3333, 0.4235], ["Si", 0.6667, 0.6667, 0.4235], ["Si", 0.8333, 0.0, 0.4235], ["Si", 0.6667, 0.1667, 0.4235], ["Si", 0.8333, 0.5, 0.4235], ["Si", 0.0, 0.8333, 0.4235], ["Si", 0.0, 0.3333, 0.4235], ["C", 1.0, 0.5, 0.4102], ["C", 0.1667, 0.8333, 0.4102], ["C", 0.0, 0.0, 0.4102], ["C", 0.1667, 0.3333, 0.4102], ["C", 0.3333, 0.6667, 0.4102], ["C", 0.3333, 0.1667, 0.4102], ["C", 0.5, 0.5, 0.4102], ["C", 0.6667, 0.8333, 0.4102], ["C", 0.5, 1.0, 0.4102], ["C", 0.6667, 0.3333, 0.4102], ["C", 0.8333, 0.6667, 0.4102], ["C", 0.8333, 0.1667, 0.4102], ["Si", 1.0, 0.5, 0.3698], ["Si", 0.1667, 0.8333, 0.3698], ["Si", 0.0, 0.0, 0.3698], ["Si", 0.1667, 0.3333, 0.3698], ["Si", 0.3333, 0.6667, 0.3698], ["Si", 0.3333, 0.1667, 0.3698], ["Si", 0.5, 0.5, 0.3698], ["Si", 0.6667, 0.8333, 0.3698], ["Si", 0.5, 1.0, 0.3698], ["Si", 0.6667, 0.3333, 0.3698], ["Si", 0.8333, 0.6667, 0.3698], ["Si", 0.8333, 0.1667, 0.3698], ["C", 0.1667, 0.6667, 0.3564], ["C", 0.3333, 0.0, 0.3564], ["C", 0.1667, 0.1667, 0.3564], ["C", 0.3333, 0.5, 0.3564], ["C", 0.5, 0.8333, 0.3564], ["C", 0.5, 0.3333, 0.3564], ["C", 0.6667, 0.6667, 0.3564], ["C", 0.8333, 0.0, 0.3564], ["C", 0.6667, 0.1667, 0.3564], ["C", 0.8333, 0.5, 0.3564], ["C", 0.0, 0.8333, 0.3564], ["C", 0.0, 0.3333, 0.3564], ["H", 0.1667, 0.6667, 0.3335], ["H", 0.3333, 0.0, 0.3335], ["H", 0.1667, 0.1667, 0.3335], ["H", 0.3333, 0.5, 0.3335], ["H", 0.5, 0.8333, 0.3335], ["H", 0.5, 0.3333, 0.3335], ["H", 0.6667, 0.6667, 0.3335], ["H", 0.8333, 0.0, 0.3335], ["H", 0.6667, 0.1667, 0.3335], ["H", 0.8333, 0.5, 0.3335], ["H", 0.0, 0.8333, 0.3335], ["H", 0.0, 0.3333, 0.3335], ["Si", 0.0013, 0.5024, 0.0074], ["Si", 0.1632, 0.8339, 0.9963], ["Si", 0.0024, 0.0085, 0.9999], ["Si", 0.1719, 0.3366, 0.0024], ["Si", 0.3338, 0.6644, 0.9992], ["Si", 0.3393, 0.1648, 0.0003], ["Si", 0.5011, 0.5004, 0.9982], ["Si", 0.672, 0.8409, 0.9988], ["Si", 0.4991, 0.9953, 0.9993], ["Si", 0.6642, 0.3288, 0.9984], ["Si", 0.8353, 0.6753, 0.9989], ["Si", 0.8333, 0.1706, 0.001], ["C", 0.168, 0.67, 0.0126], ["C", 0.3311, 0.9947, 0.013], ["C", 0.1714, 0.1688, 0.0138], ["C", 0.3371, 0.5021, 0.014], ["C", 0.5006, 0.8307, 0.0133], ["C", 0.5028, 0.3352, 0.0133], ["C", 0.6673, 0.6692, 0.0125], ["C", 0.8361, 0.005, 0.0141], ["C", 0.6646, 0.1658, 0.0137], ["C", 0.8327, 0.502, 0.0121], ["C", 0.0017, 0.8384, 0.0127], ["C", 0.0033, 0.3365, 0.0146], ["Si", 0.168, 0.6687, 0.0539], ["Si", 0.3325, 0.9987, 0.0531], ["Si", 0.1678, 0.1672, 0.0539], ["Si", 0.3346, 0.5003, 0.0538], ["Si", 0.5006, 0.8328, 0.0532], ["Si", 0.5004, 0.3335, 0.0533], ["Si", 0.6664, 0.6674, 0.0529], ["Si", 0.8331, 1.0, 0.0537], ["Si", 0.6651, 0.1658, 0.0535], ["Si", 0.8321, 0.5002, 0.0539], ["Si", 0.0006, 0.8349, 0.0531], ["Si", 0.0008, 0.3334, 0.0549], ["C", 0.1667, 0.5, 0.067], ["C", 0.3333, 0.8333, 0.067], ["C", 0.1667, 1.0, 0.067], ["C", 0.3333, 0.3333, 0.067], ["C", 0.5, 0.6667, 0.067], ["C", 0.5, 0.1667, 0.067], ["C", 0.6667, 0.5, 0.067], ["C", 0.8333, 0.8333, 0.067], ["C", 0.6667, 1.0, 0.067], ["C", 0.8333, 0.3333, 0.067], ["C", 0.0, 0.6667, 0.067], ["C", 0.0, 0.1667, 0.067], ["Si", 0.1667, 0.5, 0.1074], ["Si", 0.3333, 0.8333, 0.1074], ["Si", 0.1667, 1.0, 0.1074], ["Si", 0.3333, 0.3333, 0.1074], ["Si", 0.5, 0.6667, 0.1074], ["Si", 0.5, 0.1667, 0.1074], ["Si", 0.6667, 0.5, 0.1074], ["Si", 0.8333, 0.8333, 0.1074], ["Si", 0.6667, 1.0, 0.1074], ["Si", 0.8333, 0.3333, 0.1074], ["Si", 0.0, 0.6667, 0.1074], ["Si", 0.0, 0.1667, 0.1074], ["C", 0.1667, 0.6667, 0.1209], ["C", 0.3333, 0.0, 0.1209], ["C", 0.1667, 0.1667, 0.1209], ["C", 0.3333, 0.5, 0.1209], ["C", 0.5, 0.8333, 0.1209], ["C", 0.5, 0.3333, 0.1209], ["C", 0.6667, 0.6667, 0.1209], ["C", 0.8333, 0.0, 0.1209], ["C", 0.6667, 0.1667, 0.1209], ["C", 0.8333, 0.5, 0.1209], ["C", 0.0, 0.8333, 0.1209], ["C", 0.0, 0.3333, 0.1209], ["Si", 0.1667, 0.6667, 0.1612], ["Si", 0.3333, 0.0, 0.1612], ["Si", 0.1667, 0.1667, 0.1612], ["Si", 0.3333, 0.5, 0.1612], ["Si", 0.5, 0.8333, 0.1612], ["Si", 0.5, 0.3333, 0.1612], ["Si", 0.6667, 0.6667, 0.1612], ["Si", 0.8333, 0.0, 0.1612], ["Si", 0.6667, 0.1667, 0.1612], ["Si", 0.8333, 0.5, 0.1612], ["Si", 0.0, 0.8333, 0.1612], ["Si", 0.0, 0.3333, 0.1612], ["C", 1.0, 0.5, 0.1745], ["C", 0.1667, 0.8333, 0.1745], ["C", 0.0, 0.0, 0.1745], ["C", 0.1667, 0.3333, 0.1745], ["C", 0.3333, 0.6667, 0.1745], ["C", 0.3333, 0.1667, 0.1745], ["C", 0.5, 0.5, 0.1745], ["C", 0.6667, 0.8333, 0.1745], ["C", 0.5, 1.0, 0.1745], ["C", 0.6667, 0.3333, 0.1745], ["C", 0.8333, 0.6667, 0.1745], ["C", 0.8333, 0.1667, 0.1745], ["Si", 1.0, 0.5, 0.2149], ["Si", 0.1667, 0.8333, 0.2149], ["Si", 0.0, 0.0, 0.2149], ["Si", 0.1667, 0.3333, 0.2149], ["Si", 0.3333, 0.6667, 0.2149], ["Si", 0.3333, 0.1667, 0.2149], ["Si", 0.5, 0.5, 0.2149], ["Si", 0.6667, 0.8333, 0.2149], ["Si", 0.5, 1.0, 0.2149], ["Si", 0.6667, 0.3333, 0.2149], ["Si", 0.8333, 0.6667, 0.2149], ["Si", 0.8333, 0.1667, 0.2149], ["C", 0.1667, 0.6667, 0.2284], ["C", 0.3333, 0.0, 0.2284], ["C", 0.1667, 0.1667, 0.2284], ["C", 0.3333, 0.5, 0.2284], ["C", 0.5, 0.8333, 0.2284], ["C", 0.5, 0.3333, 0.2284], ["C", 0.6667, 0.6667, 0.2284], ["C", 0.8333, 0.0, 0.2284], ["C", 0.6667, 0.1667, 0.2284], ["C", 0.8333, 0.5, 0.2284], ["C", 0.0, 0.8333, 0.2284], ["C", 0.0, 0.3333, 0.2284], ["H", 0.1667, 0.6667, 0.2512], ["H", 0.3333, 0.0, 0.2512], ["H", 0.1667, 0.1667, 0.2512], ["H", 0.3333, 0.5, 0.2512], ["H", 0.5, 0.8333, 0.2512], ["H", 0.5, 0.3333, 0.2512], ["H", 0.6667, 0.6667, 0.2512], ["H", 0.8333, 0.0, 0.2512], ["H", 0.6667, 0.1667, 0.2512], ["H", 0.8333, 0.5, 0.2512], ["H", 0.0, 0.8333, 0.2512], ["H", 0.0, 0.3333, 0.2512], ["O", 0.1143, 0.7655, 0.6925], ["Pr", 0.8112, 0.1351, 0.8674], ["Pr", 0.4185, 0.8705, 0.855], ["O", 0.6661, 0.3301, 0.9642], ["Sc", 0.1193, 0.4222, 0.8977], ["O", 0.672, 0.8396, 0.6209], ["O", 0.7047, 0.0918, 0.9118], ["O", 0.2673, 0.0989, 0.7397], ["O", 0.5409, 0.6242, 0.6822], ["Sc", 0.8472, 0.0737, 0.9368], ["O", 0.9179, 0.3509, 0.7367], ["O", 0.9802, 0.0499, 0.8467], ["O", 0.4969, 0.5084, 0.6198], ["O", 0.4254, 0.564, 0.8186], ["Sc", 0.4669, 0.4471, 0.8827], ["Pr", 0.262, 0.2765, 0.9393], ["O", 0.7587, 0.3243, 0.8663], ["Pr", 0.9786, 0.5979, 0.654], ["O", 0.4804, 0.3207, 0.9119], ["O", 0.1752, 0.3332, 0.6207], ["O", 0.0067, 0.0043, 0.6204], ["Pr", 0.1903, 0.3271, 0.8264], ["O", 0.5811, 0.0953, 0.7594], ["Pr", 0.3319, 0.5512, 0.6508], ["Sc", 0.3382, 0.2028, 0.7014], ["O", 0.857, 0.1632, 0.6187], ["O", 0.6885, 0.8638, 0.9645], ["O", 0.8608, 0.7373, 0.8257], ["O", 0.293, 0.8431, 0.8025], ["Pr", 0.6323, 0.8583, 0.7043], ["O", 0.5172, 0.6768, 0.7417], ["Sc", 0.161, 0.7634, 0.9112], ["O", 0.8277, 0.6698, 0.6225], ["O", 0.8804, 0.9383, 0.9115], ["O", 0.5375, 0.3809, 0.7175], ["Sc", 0.9865, 0.8691, 0.937], ["Pr", 0.9235, 0.9496, 0.7997], ["O", 0.5046, 0.0085, 0.6207], ["O", 0.1322, 0.5064, 0.6844], ["O", 0.9972, 0.8197, 0.7661], ["O", 0.1847, 0.1358, 0.7959], ["Pr", 0.4001, 0.6926, 0.7819], ["Pr", 0.7205, 0.5063, 0.9297], ["O", 0.6352, 0.491, 0.8543], ["Pr", 0.6767, 0.2641, 0.7202], ["O", 0.3239, 0.4834, 0.9061], ["Pr", 0.7066, 0.1784, 0.6474], ["Pr", 0.7864, 0.7875, 0.8731], ["O", 0.7842, 0.4052, 0.6765], ["O", 0.9065, 0.204, 0.797], ["O", 0.4266, 0.0805, 0.87], ["Sc", 0.0952, 0.7244, 0.7838], ["Sc", 0.2133, 0.675, 0.7106], ["O", 0.0362, 0.2351, 0.9167], ["Pr", 0.0257, 0.9015, 0.7179], ["Pr", 0.1784, 0.0291, 0.8691], ["O", 0.3192, 0.6467, 0.9653], ["Sc", 0.5693, 0.2561, 0.8475], ["O", 0.3209, 0.2771, 0.8583], ["Pr", 0.3848, 0.0888, 0.7842], ["Pr", 0.0079, 0.2658, 0.7029], ["O", 0.6178, 0.6269, 0.9051], ["Pr", 0.5824, 0.4275, 0.6562], ["Sc", 0.4542, 0.5071, 0.7169], ["O", 0.8387, 0.6862, 0.9644], ["O", 0.1627, 0.7912, 0.8667], ["O", 0.4965, 0.9826, 0.9653], ["O", 0.9828, 0.5333, 0.8026], ["O", 0.0071, 0.4852, 0.6188], ["O", 0.3326, 0.6997, 0.6186], ["O", 0.1827, 0.6562, 0.7536], ["O", 0.1953, 0.4065, 0.7777], ["O", 0.0093, 0.0297, 0.9653], ["Pr", 0.6324, 0.5522, 0.8086], ["O", 0.851, 0.198, 0.9678], ["O", 0.3394, 0.1583, 0.6204], ["Sc", 0.1904, 0.1735, 0.6413], ["O", 0.169, 0.0506, 0.6777], ["O", 0.0578, 0.3929, 0.8571], ["O", 0.6371, 0.8838, 0.8651], ["O", 0.4928, 0.4973, 0.9637], ["Sc", 0.6929, 0.0733, 0.7918], ["Sc", 0.1768, 0.2199, 0.7574], ["O", 0.5344, 0.3076, 0.8062], ["O", 0.3736, 0.8343, 0.907], ["O", 0.6657, 0.8756, 0.7918], ["O", 0.7533, 0.1139, 0.6943], ["O", 0.9894, 0.0917, 0.7387], ["O", 0.1476, 0.8191, 0.6211], ["O", 0.2518, 0.3412, 0.7216], ["O", 0.5937, 0.0901, 0.826], ["O", 0.3987, 0.8005, 0.6896], ["O", 0.1875, 0.9863, 0.9157], ["Pr", 0.3227, 0.9371, 0.6558], ["O", 0.6699, 0.3427, 0.6196], ["Sc", 0.0028, 0.3951, 0.7757], ["Sc", 0.8339, 0.848, 0.6411], ["Pr", 0.4951, 0.7276, 0.9313], ["O", 0.9277, 0.7139, 0.9055], ["O", 0.4836, 0.1575, 0.681], ["O", 0.1403, 0.8171, 0.9621], ["O", 0.3467, 0.16, 0.9661], ["Pr", 0.9512, 0.555, 0.8562], ["Pr", 0.4879, 0.0953, 0.9256], ["O", 0.8383, 0.8627, 0.6834], ["O", 0.3355, 0.3338, 0.6687], ["O", 0.0458, 0.5506, 0.9056]]}, "structure_after_r2scan": {"lattice_angstrom": [[9.228, 5.328, 0.0], [-9.228, 5.328, 0.0], [0.0, 0.0, 46.866]], "sites_fractional": [["Si", 0.0052, 0.4969, 0.5846], ["Si", 0.1596, 0.8275, 0.5854], ["Si", 0.9998, 0.9999, 0.5839], ["Si", 0.1673, 0.3327, 0.5849], ["Si", 0.3331, 0.6766, 0.5842], ["Si", 0.3362, 0.1644, 0.5849], ["Si", 0.4982, 0.5003, 0.5852], ["Si", 0.6653, 0.8343, 0.5849], ["Si", 0.5013, 0.0011, 0.5851], ["Si", 0.6693, 0.3358, 0.5851], ["Si", 0.8308, 0.666, 0.585], ["Si", 0.8392, 0.166, 0.5845], ["C", 0.1645, 0.6667, 0.5705], ["C", 0.3312, 0.9962, 0.5721], ["C", 0.1689, 0.1663, 0.5717], ["C", 0.3327, 0.5036, 0.5722], ["C", 0.5025, 0.837, 0.571], ["C", 0.5007, 0.3335, 0.5719], ["C", 0.6653, 0.6662, 0.5718], ["C", 0.8335, 0.9982, 0.5709], ["C", 0.6695, 0.1683, 0.5721], ["C", 0.8366, 0.5017, 0.5723], ["C", 0.997, 0.8322, 0.5714], ["C", 0.0024, 0.3317, 0.5707], ["Si", 0.1661, 0.6666, 0.5309], ["Si", 0.3327, 0.9988, 0.5315], ["Si", 0.167, 0.1665, 0.5312], ["Si", 0.3329, 0.5007, 0.5315], ["Si", 0.5007, 0.8342, 0.531], ["Si", 0.5, 0.3332, 0.5314], ["Si", 0.6664, 0.6666, 0.5313], ["Si", 0.8331, 0.9994, 0.5309], ["Si", 0.6671, 0.1669, 0.5315], ["Si", 0.8341, 0.5005, 0.5314], ["Si", 0.9992, 0.8328, 0.5311], ["Si", 0.0006, 0.3331, 0.5309], ["C", 0.1667, 0.5, 0.5177], ["C", 0.3333, 0.8333, 0.5177], ["C", 0.1667, 1.0, 0.5177], ["C", 0.3333, 0.3333, 0.5177], ["C", 0.5, 0.6667, 0.5177], ["C", 0.5, 0.1667, 0.5177], ["C", 0.6667, 0.5, 0.5177], ["C", 0.8333, 0.8333, 0.5177], ["C", 0.6667, 1.0, 0.5177], ["C", 0.8333, 0.3333, 0.5177], ["C", 0.0, 0.6667, 0.5177], ["C", 0.0, 0.1667, 0.5177], ["Si", 0.1667, 0.5, 0.4773], ["Si", 0.3333, 0.8333, 0.4773], ["Si", 0.1667, 1.0, 0.4773], ["Si", 0.3333, 0.3333, 0.4773], ["Si", 0.5, 0.6667, 0.4773], ["Si", 0.5, 0.1667, 0.4773], ["Si", 0.6667, 0.5, 0.4773], ["Si", 0.8333, 0.8333, 0.4773], ["Si", 0.6667, 1.0, 0.4773], ["Si", 0.8333, 0.3333, 0.4773], ["Si", 0.0, 0.6667, 0.4773], ["Si", 0.0, 0.1667, 0.4773], ["C", 0.1667, 0.6667, 0.4638], ["C", 0.3333, 0.0, 0.4638], ["C", 0.1667, 0.1667, 0.4638], ["C", 0.3333, 0.5, 0.4638], ["C", 0.5, 0.8333, 0.4638], ["C", 0.5, 0.3333, 0.4638], ["C", 0.6667, 0.6667, 0.4638], ["C", 0.8333, 0.0, 0.4638], ["C", 0.6667, 0.1667, 0.4638], ["C", 0.8333, 0.5, 0.4638], ["C", 0.0, 0.8333, 0.4638], ["C", 0.0, 0.3333, 0.4638], ["Si", 0.1667, 0.6667, 0.4235], ["Si", 0.3333, 0.0, 0.4235], ["Si", 0.1667, 0.1667, 0.4235], ["Si", 0.3333, 0.5, 0.4235], ["Si", 0.5, 0.8333, 0.4235], ["Si", 0.5, 0.3333, 0.4235], ["Si", 0.6667, 0.6667, 0.4235], ["Si", 0.8333, 0.0, 0.4235], ["Si", 0.6667, 0.1667, 0.4235], ["Si", 0.8333, 0.5, 0.4235], ["Si", 0.0, 0.8333, 0.4235], ["Si", 0.0, 0.3333, 0.4235], ["C", 1.0, 0.5, 0.4102], ["C", 0.1667, 0.8333, 0.4102], ["C", 0.0, 0.0, 0.4102], ["C", 0.1667, 0.3333, 0.4102], ["C", 0.3333, 0.6667, 0.4102], ["C", 0.3333, 0.1667, 0.4102], ["C", 0.5, 0.5, 0.4102], ["C", 0.6667, 0.8333, 0.4102], ["C", 0.5, 1.0, 0.4102], ["C", 0.6667, 0.3333, 0.4102], ["C", 0.8333, 0.6667, 0.4102], ["C", 0.8333, 0.1667, 0.4102], ["Si", 1.0, 0.5, 0.3698], ["Si", 0.1667, 0.8333, 0.3698], ["Si", 0.0, 0.0, 0.3698], ["Si", 0.1667, 0.3333, 0.3698], ["Si", 0.3333, 0.6667, 0.3698], ["Si", 0.3333, 0.1667, 0.3698], ["Si", 0.5, 0.5, 0.3698], ["Si", 0.6667, 0.8333, 0.3698], ["Si", 0.5, 1.0, 0.3698], ["Si", 0.6667, 0.3333, 0.3698], ["Si", 0.8333, 0.6667, 0.3698], ["Si", 0.8333, 0.1667, 0.3698], ["C", 0.1667, 0.6667, 0.3564], ["C", 0.3333, 0.0, 0.3564], ["C", 0.1667, 0.1667, 0.3564], ["C", 0.3333, 0.5, 0.3564], ["C", 0.5, 0.8333, 0.3564], ["C", 0.5, 0.3333, 0.3564], ["C", 0.6667, 0.6667, 0.3564], ["C", 0.8333, 0.0, 0.3564], ["C", 0.6667, 0.1667, 0.3564], ["C", 0.8333, 0.5, 0.3564], ["C", 0.0, 0.8333, 0.3564], ["C", 0.0, 0.3333, 0.3564], ["H", 0.1667, 0.6667, 0.3335], ["H", 0.3333, 0.0, 0.3335], ["H", 0.1667, 0.1667, 0.3335], ["H", 0.3333, 0.5, 0.3335], ["H", 0.5, 0.8333, 0.3335], ["H", 0.5, 0.3333, 0.3335], ["H", 0.6667, 0.6667, 0.3335], ["H", 0.8333, 0.0, 0.3335], ["H", 0.6667, 0.1667, 0.3335], ["H", 0.8333, 0.5, 0.3335], ["H", 0.0, 0.8333, 0.3335], ["H", 0.0, 0.3333, 0.3335], ["Si", 0.0002, 0.5033, 0.007], ["Si", 0.1611, 0.8329, 0.9964], ["Si", 0.9976, 0.0026, 0.9989], ["Si", 0.1693, 0.3356, 0.008], ["Si", 0.3302, 0.6645, 0.9991], ["Si", 0.3383, 0.1647, 0.9991], ["Si", 0.5034, 0.5004, 0.998], ["Si", 0.6662, 0.8355, 0.9983], ["Si", 0.4969, 0.9939, 0.999], ["Si", 0.6632, 0.3257, 0.9986], ["Si", 0.8328, 0.6718, 0.9996], ["Si", 0.8312, 0.1663, 0.9998], ["C", 0.1665, 0.6697, 0.013], ["C", 0.3301, 0.9958, 0.0126], ["C", 0.1677, 0.1669, 0.0126], ["C", 0.3362, 0.5011, 0.0135], ["C", 0.4978, 0.8291, 0.0132], ["C", 0.5011, 0.3335, 0.0128], ["C", 0.6659, 0.668, 0.0129], ["C", 0.833, 0.0012, 0.0132], ["C", 0.6648, 0.1635, 0.0134], ["C", 0.831, 0.4996, 0.0125], ["C", 0.9999, 0.8367, 0.0127], ["C", 0.0004, 0.3352, 0.0141], ["Si", 0.1673, 0.6688, 0.054], ["Si", 0.3327, 0.9989, 0.0528], ["Si", 0.1672, 0.166, 0.0542], ["Si", 0.3353, 0.5008, 0.0543], ["Si", 0.4999, 0.8327, 0.053], ["Si", 0.5006, 0.333, 0.053], ["Si", 0.6665, 0.6673, 0.053], ["Si", 0.8319, 0.9987, 0.0532], ["Si", 0.665, 0.1648, 0.0532], ["Si", 0.8322, 0.5001, 0.0539], ["Si", 0.9998, 0.8345, 0.053], ["Si", 0.9993, 0.3331, 0.0553], ["C", 0.1667, 0.5, 0.067], ["C", 0.3333, 0.8333, 0.067], ["C", 0.1667, 1.0, 0.067], ["C", 0.3333, 0.3333, 0.067], ["C", 0.5, 0.6667, 0.067], ["C", 0.5, 0.1667, 0.067], ["C", 0.6667, 0.5, 0.067], ["C", 0.8333, 0.8333, 0.067], ["C", 0.6667, 1.0, 0.067], ["C", 0.8333, 0.3333, 0.067], ["C", 0.0, 0.6667, 0.067], ["C", 0.0, 0.1667, 0.067], ["Si", 0.1667, 0.5, 0.1074], ["Si", 0.3333, 0.8333, 0.1074], ["Si", 0.1667, 1.0, 0.1074], ["Si", 0.3333, 0.3333, 0.1074], ["Si", 0.5, 0.6667, 0.1074], ["Si", 0.5, 0.1667, 0.1074], ["Si", 0.6667, 0.5, 0.1074], ["Si", 0.8333, 0.8333, 0.1074], ["Si", 0.6667, 1.0, 0.1074], ["Si", 0.8333, 0.3333, 0.1074], ["Si", 0.0, 0.6667, 0.1074], ["Si", 0.0, 0.1667, 0.1074], ["C", 0.1667, 0.6667, 0.1209], ["C", 0.3333, 0.0, 0.1209], ["C", 0.1667, 0.1667, 0.1209], ["C", 0.3333, 0.5, 0.1209], ["C", 0.5, 0.8333, 0.1209], ["C", 0.5, 0.3333, 0.1209], ["C", 0.6667, 0.6667, 0.1209], ["C", 0.8333, 0.0, 0.1209], ["C", 0.6667, 0.1667, 0.1209], ["C", 0.8333, 0.5, 0.1209], ["C", 0.0, 0.8333, 0.1209], ["C", 0.0, 0.3333, 0.1209], ["Si", 0.1667, 0.6667, 0.1612], ["Si", 0.3333, 0.0, 0.1612], ["Si", 0.1667, 0.1667, 0.1612], ["Si", 0.3333, 0.5, 0.1612], ["Si", 0.5, 0.8333, 0.1612], ["Si", 0.5, 0.3333, 0.1612], ["Si", 0.6667, 0.6667, 0.1612], ["Si", 0.8333, 0.0, 0.1612], ["Si", 0.6667, 0.1667, 0.1612], ["Si", 0.8333, 0.5, 0.1612], ["Si", 0.0, 0.8333, 0.1612], ["Si", 0.0, 0.3333, 0.1612], ["C", 1.0, 0.5, 0.1745], ["C", 0.1667, 0.8333, 0.1745], ["C", 0.0, 0.0, 0.1745], ["C", 0.1667, 0.3333, 0.1745], ["C", 0.3333, 0.6667, 0.1745], ["C", 0.3333, 0.1667, 0.1745], ["C", 0.5, 0.5, 0.1745], ["C", 0.6667, 0.8333, 0.1745], ["C", 0.5, 1.0, 0.1745], ["C", 0.6667, 0.3333, 0.1745], ["C", 0.8333, 0.6667, 0.1745], ["C", 0.8333, 0.1667, 0.1745], ["Si", 1.0, 0.5, 0.2149], ["Si", 0.1667, 0.8333, 0.2149], ["Si", 0.0, 0.0, 0.2149], ["Si", 0.1667, 0.3333, 0.2149], ["Si", 0.3333, 0.6667, 0.2149], ["Si", 0.3333, 0.1667, 0.2149], ["Si", 0.5, 0.5, 0.2149], ["Si", 0.6667, 0.8333, 0.2149], ["Si", 0.5, 1.0, 0.2149], ["Si", 0.6667, 0.3333, 0.2149], ["Si", 0.8333, 0.6667, 0.2149], ["Si", 0.8333, 0.1667, 0.2149], ["C", 0.1667, 0.6667, 0.2284], ["C", 0.3333, 0.0, 0.2284], ["C", 0.1667, 0.1667, 0.2284], ["C", 0.3333, 0.5, 0.2284], ["C", 0.5, 0.8333, 0.2284], ["C", 0.5, 0.3333, 0.2284], ["C", 0.6667, 0.6667, 0.2284], ["C", 0.8333, 0.0, 0.2284], ["C", 0.6667, 0.1667, 0.2284], ["C", 0.8333, 0.5, 0.2284], ["C", 0.0, 0.8333, 0.2284], ["C", 0.0, 0.3333, 0.2284], ["H", 0.1667, 0.6667, 0.2512], ["H", 0.3333, 0.0, 0.2512], ["H", 0.1667, 0.1667, 0.2512], ["H", 0.3333, 0.5, 0.2512], ["H", 0.5, 0.8333, 0.2512], ["H", 0.5, 0.3333, 0.2512], ["H", 0.6667, 0.6667, 0.2512], ["H", 0.8333, 0.0, 0.2512], ["H", 0.6667, 0.1667, 0.2512], ["H", 0.8333, 0.5, 0.2512], ["H", 0.0, 0.8333, 0.2512], ["H", 0.0, 0.3333, 0.2512], ["O", 0.1091, 0.7312, 0.6884], ["Pr", 0.8054, 0.1022, 0.8683], ["Pr", 0.398, 0.848, 0.8518], ["O", 0.6659, 0.3225, 0.9645], ["Sc", 0.1129, 0.3828, 0.8914], ["O", 0.6704, 0.8372, 0.6201], ["O", 0.6688, 0.0473, 0.9112], ["O", 0.2441, 0.0481, 0.7386], ["O", 0.5272, 0.5994, 0.6791], ["Sc", 0.8162, 0.0423, 0.9365], ["O", 0.8826, 0.3145, 0.7394], ["O", 0.9472, 0.9967, 0.846], ["O", 0.4934, 0.4999, 0.6199], ["O", 0.3819, 0.512, 0.8167], ["Sc", 0.4399, 0.4112, 0.8836], ["Pr", 0.2166, 0.2087, 0.9312], ["O", 0.7428, 0.2791, 0.8583], ["Pr", 0.9532, 0.59, 0.6508], ["O", 0.4634, 0.2888, 0.9118], ["O", 0.1739, 0.3246, 0.6201], ["O", 0.0013, 0.9992, 0.6197], ["Pr", 0.1703, 0.2835, 0.8242], ["O", 0.5556, 0.0514, 0.7553], ["Pr", 0.325, 0.5404, 0.6473], ["Sc", 0.3198, 0.17, 0.7016], ["O", 0.8548, 0.1629, 0.6188], ["O", 0.6736, 0.8495, 0.9636], ["O", 0.8268, 0.6905, 0.8255], ["O", 0.2675, 0.7943, 0.8013], ["Pr", 0.6131, 0.8271, 0.7024], ["O", 0.4217, 0.642, 0.7319], ["Sc", 0.1334, 0.7229, 0.9059], ["O", 0.8257, 0.6711, 0.6214], ["O", 0.8578, 0.9058, 0.9119], ["O", 0.5093, 0.3617, 0.716], ["Sc", 0.9719, 0.8422, 0.937], ["Pr", 0.8907, 0.901, 0.798], ["O", 0.5034, 0.0089, 0.6201], ["O", 0.1783, 0.4753, 0.691], ["O", 0.965, 0.7789, 0.7643], ["O", 0.157, 0.0818, 0.7973], ["Pr", 0.352, 0.64, 0.7788], ["Pr", 0.6851, 0.4924, 0.9329], ["O", 0.5848, 0.4324, 0.8526], ["Pr", 0.653, 0.2408, 0.7186], ["O", 0.3014, 0.4519, 0.9109], ["Pr", 0.6982, 0.1683, 0.6478], ["Pr", 0.7652, 0.7565, 0.872], ["O", 0.7758, 0.3921, 0.6772], ["O", 0.8635, 0.1333, 0.7967], ["O", 0.3992, 0.0609, 0.8638], ["Sc", 0.0663, 0.6849, 0.7812], ["Sc", 0.233, 0.6619, 0.7092], ["O", 0.9904, 0.1972, 0.91], ["Pr", 0.0129, 0.8612, 0.7154], ["Pr", 0.1512, 0.9949, 0.8656], ["O", 0.3082, 0.6399, 0.9656], ["Sc", 0.5559, 0.2219, 0.8413], ["O", 0.2411, 0.2513, 0.8695], ["Pr", 0.3634, 0.041, 0.7826], ["Pr", 0.987, 0.238, 0.7074], ["O", 0.5874, 0.6003, 0.9024], ["Pr", 0.5627, 0.4039, 0.6574], ["Sc", 0.3899, 0.4644, 0.7094], ["O", 0.8326, 0.6764, 0.9651], ["O", 0.137, 0.7622, 0.8633], ["O", 0.492, 0.9785, 0.9652], ["O", 0.9605, 0.4942, 0.8008], ["O", 0.0195, 0.4877, 0.6191], ["O", 0.3332, 0.7058, 0.6182], ["O", 0.164, 0.6459, 0.7501], ["O", 0.1521, 0.3548, 0.7756], ["O", 0.0048, 0.0185, 0.9638], ["Pr", 0.595, 0.5174, 0.8081], ["O", 0.8581, 0.1895, 0.9665], ["O", 0.3369, 0.1581, 0.6205], ["Sc", 0.1818, 0.1607, 0.6416], ["O", 0.1579, 0.0239, 0.6761], ["O", 0.0367, 0.355, 0.8507], ["O", 0.621, 0.8571, 0.8599], ["O", 0.5052, 0.5077, 0.9635], ["Sc", 0.6534, 0.0087, 0.7873], ["Sc", 0.1478, 0.1622, 0.7574], ["O", 0.5035, 0.2734, 0.8017], ["O", 0.3519, 0.8096, 0.9044], ["O", 0.6245, 0.8077, 0.7858], ["O", 0.7391, 0.0898, 0.6928], ["O", 0.9595, 0.0427, 0.7395], ["O", 0.1362, 0.8112, 0.6201], ["O", 0.2189, 0.2765, 0.7223], ["O", 0.544, 0.0402, 0.8179], ["O", 0.4006, 0.7923, 0.6826], ["O", 0.1705, 0.9731, 0.9134], ["Pr", 0.3145, 0.9174, 0.6538], ["O", 0.6769, 0.3453, 0.6202], ["Sc", 0.9554, 0.3312, 0.7785], ["Sc", 0.8288, 0.8435, 0.6407], ["Pr", 0.4732, 0.7039, 0.9304], ["O", 0.9105, 0.6802, 0.9069], ["O", 0.4751, 0.1431, 0.6793], ["O", 0.1354, 0.8147, 0.9623], ["O", 0.3364, 0.1589, 0.965], ["Pr", 0.9349, 0.5125, 0.8515], ["Pr", 0.4593, 0.0623, 0.9241], ["O", 0.8274, 0.8325, 0.6832], ["O", 0.3181, 0.3158, 0.6704], ["O", 0.0427, 0.5178, 0.8973]]}, "definitions": "The barrier for holes is the channel's valence edge less the insulator's, and that for electrons is the insulator's conduction edge less the channel's. By our own rule, the glass's valence edge passes over one filled level for every 20 anions, which in oxides usually puts it 0.2 to 0.7 eV under the highest, and with nitrogen can put it further. Its conduction edge passes over up to as many empty levels that are spread over fewer than ten atoms.", "run_times": ["r²SCAN and HSE06 on the channel's crystal in our DFT code (8 atoms): 8 s on 16 vCPUs (Intel Xeon).", "melt, quench and vibrations of the glass with PET-MAD, 6 runs (100 atoms): 1,997 to 2,659 s each on 4 vCPUs (AMD EPYC).", "r²SCAN relaxation of the glass in our DFT code, 6 runs (100 atoms): 139 to 370 s each on 16 vCPUs (AMD EPYC, Intel Xeon).", "levels of the glass in our DFT code, once with HSE06 and twice with dielectric-dependent PBE0, 6 runs (100 atoms): 253 to 613 s each on 16 vCPUs (AMD EPYC, Intel Xeon).", "melt and quench of the insulator on the channel with PET-MAD, 10 runs (275 atoms): 753 to 2,387 s each on 16 vCPUs (AMD EPYC, Intel Xeon).", "r²SCAN relaxation of the stack in our DFT code, 10 runs (371 atoms): 237 to 922 s each on 16 vCPUs (AMD EPYC, Intel Xeon)."]}